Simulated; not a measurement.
{"formula": "Cu2InGaSe4", "space_group": "I-4", "property": "band gap under pressure", "method": {"name": "r²SCAN, from cells of slightly less and more volume with the shape and atoms relaxed, at 0 K", "program": "dft", "known_error": "In our tests of r²SCAN on nine mostly stiff crystals without moments, the gap's dE/d ln V was on average 1.0 eV from the measured one and its dE/dP 7 meV per GPa, though a soft crystal's error per GPa can be many times that."}, "notes": ["The remaining notes are on the crystal's structure and ground state.", "r²SCAN puts Cu's and Ag's filled d levels too high, so such a compound's gap is typically 0.6 to 1.1 eV too narrow, and can close."], "values": {"gap_slope_with_pressure_meV_per_GPa": 55.7, "gap_slope_with_log_volume_eV": -3.63, "least_direct_gap_slope_with_log_volume_eV": -3.63, "hydrostatic_bulk_modulus_GPa": 65.3}, "structure": {"cell": {"a": 5.702, "c": 11.4}, "sites": [["Cu", "2a", 0, 0, 0], ["Cu", "2c", 0, 0.5, 0.25], ["In", "2b", 0, 0, 0.5], ["Ga", "2d", 0, 0.5, 0.75], ["Se", "8g", 0.2337, 0.2356, 0.1309]], "relaxed_in": "r²SCAN", "starting_structure": "a calculated one from the Materials Project"}, "ground_state": {"method": "r²SCAN", "program": "dft", "energy_above_hull_meV_per_atom": 4, "band_gap_eV": 0.31, "magnetic_order": "none"}, "notes_on_the_results": {"notes": ["With 1% less and more volume (steps of 0.01 in ln V), and the shape and atoms relaxed, the pressure changes by +0.67 and −0.64 GPa, which is a bulk modulus of 65.3 GPa. Each 1% of volume changes a by 0.34% and c by 0.31%.", "The r²SCAN gap changes by +37 meV when squeezed and by −36 meV when stretched, so dE/d ln V is −3.63 eV and dE/dP is 55.7 meV per GPa.", "The gap stays direct, so the least direct gap has nearly the same slope."]}, "run_times": {"this_property": ["r²SCAN relaxation in a fixed cell, 5 runs (8 atoms, 200 k-points): from 7 s (1 step) to 16 s (3 steps) on 16 vCPUs (AMD EPYC), summing to 59 s.", "r²SCAN single point with band energies, 3 runs (8 atoms, 128 k-points, bands at 44 k-points): 14 to 44 s each on 4 vCPUs (AMD EPYC), summing to 72 s.", "Together these used 21 vCPU-minutes."]}}